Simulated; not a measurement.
{"formula": "CsCrP2S7", "space_group": "C2", "property": "lattice thermal conductivity", "of": {"temperature_K": 600}, "method": {"name": "the phonons' Boltzmann equation with three-phonon, four-phonon and isotope scattering but none by spins, and wave-like tunnelling between branches, on forces from r²SCAN", "program": "The DFT code, phono3py 4.13 and FourPhonon 1.3, with our own scripts for the force constants and the isotopes' scattering", "known_error": "In our test of r²SCAN near 300 K on 7 crystals with such strongly damped phonons, it was typically a factor of 1.4 from the measured value, and mostly too low. None of those was a metal or a magnet, or held hydrogen. Our tests used an earlier version of our scripts."}, "notes": ["The conductivity is a mean over directions, for the perfect lattice as it is at 0 K, whether or not that survives to this temperature.", "The force constants were fitted to the forces in 70 randomly displaced supercells, with Born charges found by perturbation theory with PBEsol+U, on the crystal as relaxed in that, with a U of 2.8 eV on Cr.", "The forces are those of the antiferromagnetic state that was calculated, at 0 K. Heat that the spins carry is left out, and so is their scattering of phonons. That scattering would lower the lattice's part, above all where the spins are disordered. In our test at 300 K, MnF₂, MnO and MnTe, and NiO and Fe₂O₃ with a U, came out at 0.7 to 1.4 times their measured conductivities, but Cr₂O₃ at 3.4 times.", "The strongest bonds set the cubic forces' share, which says little of a loosely held atom.", "The carriers' medians are weighted by the heat that each mode carries, and that of the free path needn't be the product of the other two. These medians follow whichever modes still carry the heat, so more scattering can raise them.", "The carriers' speed along a direction is only its part that way, and the figures that name no direction are of the mean.", "Branches are counted from the lowest at each wavevector.", "The phonons' mesh has 882 wavevectors, and a listed mode's share of the heat is that of all its equivalent wavevectors together. The modes nearest Γ also stand for the longer waves that the mesh misses, so their shares, and those of the lowest frequencies, depend on the mesh. The four-phonon rates are sampled at random, so the lifetime and share of a mode that is scattered mostly that way can be far off.", "Tunnelling between branches is in the conductivity, and is left out of the shares of the heat and of the medians.", "An element's sites are numbered in the order in which the structure lists them.", "The heat capacity and the diffusivity too are the vibrations' alone.", "Wavevectors q are in the reciprocal axes of the conventional cell.", "The remaining notes are on the crystal's structure and ground state.", "r²SCAN can choose the wrong magnetic order, or give one to a crystal that really has none."], "caution": "Some of these results are doubtful; see the notes after them.", "structure": {"cell": {"a": 8.635, "b": 9.656, "c": 6.95, "beta": 96.97}, "sites": [["Cs", "2a", 0, 0, 0], ["Cr", "2b", 0, 0.589, 0.5], ["P", "4c", 0.2007, 0.2411, 0.5715], ["S", "2b", 0, 0.1116, 0.5], ["S", "4c", 0.1419, 0.4149, 0.706], ["S", "4c", 0.1621, 0.618, 0.2425], ["S", "4c", 0.1805, 0.7591, 0.6606]], "relaxed_in": "r²SCAN", "starting_structure": "a measured one from the Crystallography Open Database"}, "values": {"conductivity_W_per_m_K": 0.53, "conductivity_by_axis_W_per_m_K": {"a": 0.92, "b": 0.51, "c": 0.17}, "principal_conductivities_W_per_m_K": [0.16, 0.51, 0.92], "isotopically_pure_conductivity_W_per_m_K": 0.53, "conductivity_in_100_nm_grains_W_per_m_K": 0.52, "conductivity_by_axis_within_one_100_nm_grain_W_per_m_K": {"a": 0.9, "b": 0.49, "c": 0.16}, "frequency_below_which_heat_is_carried_in_100_nm_grains_cm-1": {"50%": 64, "90%": 255}, "percent_of_heat_by_the_lowest_three_branches_in_100_nm_grains": 38, "lattice_thermal_diffusivity_mm2_per_s": 0.35, "isochoric_heat_capacity_MJ_per_m3_K": 1.52, "heat_carriers": {"median_free_path_nm": null, "median_speed_km_per_s": 1.4, "median_lifetime_ps": null, "percent_of_heat_capacity_that_carries_half_the_heat": null}, "heat_carriers_along_the_best_direction": {"median_speed_km_per_s": 1.2, "median_lifetime_ps": null, "percent_of_heat_capacity_that_carries_half_the_heat": null}, "heat_carriers_along_the_worst_direction": {"median_speed_km_per_s": 0.9, "median_lifetime_ps": null, "percent_of_heat_capacity_that_carries_half_the_heat": null}, "frequency_below_which_heat_is_carried_cm-1": {"50%": 61, "90%": 254}, "percent_of_heat_by_frequency_cm-1": {"0 to 50": 45, "50 to 100": 16, "100 to 150": 11, "150 to 200": 8, "200 to 250": 10, "250 to 300": 8, "over 300": 4}, "percent_of_heat_by_branch": {"1": 7, "2": 18, "3": 15, "4": 6, "5": 7, "6": 6, "7 to 33": 41}, "modes_that_carry_the_most_heat": [{"branch": 2, "at": "q = (0, 1/7, 0)", "equivalent_wavevectors": 2, "frequency_cm-1": 14, "speed_km_per_s": 2.7, "lifetime_ps": null, "percent_of_heat": null}, {"branch": 3, "at": "q = (0, 1/7, 1/9)", "equivalent_wavevectors": 4, "frequency_cm-1": 19, "speed_km_per_s": 2.9, "lifetime_ps": null, "percent_of_heat": null}, {"branch": 3, "at": "q = (0, 1/7, 0)", "equivalent_wavevectors": 2, "frequency_cm-1": 18, "speed_km_per_s": 2.9, "lifetime_ps": null, "percent_of_heat": null}, {"branch": 2, "at": "q = (1/7, 0, 0)", "equivalent_wavevectors": 2, "frequency_cm-1": 16, "speed_km_per_s": 2.4, "lifetime_ps": null, "percent_of_heat": null}, {"branch": 2, "at": "q = (0, 1/7, 1/9)", "equivalent_wavevectors": 4, "frequency_cm-1": 16, "speed_km_per_s": 2.3, "lifetime_ps": null, "percent_of_heat": null}, {"branch": 3, "at": "q = (0, 0, 1/9)", "equivalent_wavevectors": 2, "frequency_cm-1": 13, "speed_km_per_s": 2.1, "lifetime_ps": null, "percent_of_heat": null}, {"branch": 1, "at": "q = (0, 1/7, 0)", "equivalent_wavevectors": 2, "frequency_cm-1": 6, "speed_km_per_s": 1.3, "lifetime_ps": null, "percent_of_heat": null}, {"branch": 2, "at": "q = (1/7, 0, −1/9)", "equivalent_wavevectors": 2, "frequency_cm-1": 17, "speed_km_per_s": 2.5, "lifetime_ps": null, "percent_of_heat": null}], "heat_capacity_weighted_anharmonic_linewidth_percent_of_frequency": 6.5, "that_linewidth_without_four_phonon_scattering_percent": 3.6, "cubic_forces_at_classical_thermal_displacements_percent_of_harmonic": 24, "four_phonon_percent_of_heat_carrying_phonons_scattering": 32, "tunnelling_percent_of_conductivity": 43}, "ground_state": {"method": "r²SCAN", "program": "dft", "energy_above_hull_meV_per_atom": 0, "magnetic_order": "antiferromagnetic"}, "notes_on_the_results": {"notes": ["The isotopes' scattering is by Tamura's formula, with each atom's density of modes from our own sum over 30,303 wavevectors, in place of phono3py's widths.", "The direction of the lowest principal value lies 1° from the normal to a and b.", "In a piezoelectric crystal single modes' lifetimes are sensitive to the dynamical quadrupoles, which are left out. So the listed modes have no lifetimes or shares of the heat, and only the speed is given for the carriers.", "The conductivity would be 35% higher without four-phonon scattering, and 1% lower in the relaxation-time approximation.", "Our own correction for the longest sound waves, which phono3py's mesh samples poorly, gives 4% of the conductivity.", "The grains' walls are taken to scatter every phonon. The conductivity in grains includes 0.23 W/(m K) of tunnelling, which was calculated again with the walls' scattering added to the modes' widths. The values by axis within one grain include tunnelling.", "Tunnelling isn't calculated again for the mean values without four-phonon scattering and with one isotope of each element, but is held at 0.23 W/(m K).", "By the fitted force constants, the lowest optical mode at Γ is 29 cm⁻¹, moving the atoms mostly along b, with 71% of its kinetic energy on Cs and 19% on S; and the lowest mode of the waves that double the cell, at q = (0, 0, 1/2), is 17 cm⁻¹, with 66% of its kinetic energy on Cs and 23% on S (11% on S4). Under 40 cm⁻¹ the fit can be off by tens of cm⁻¹, and can hide a weak instability. A mode can be low because its atoms are heavy, so these shares needn't show which atom is held most loosely.", "At 600 K its phonons are strongly damped. Heat then also shifts their frequencies, which is left out, and can change the value by a third or more.", "In its harmonic spectrum, by frozen waves, a mode at Γ or on the zone's boundary is too soft, beside the calculation's noise, to be sure of its frequency or that it's real.", "The remaining notes are on the crystal's structure and ground state.", "Without a U, the gap in r²SCAN of a compound with moments on an open d shell can be several times too narrow."]}, "run_times": {"this_property": ["Drawing of randomly displaced supercells: 2 s on 4 vCPUs (AMD EPYC).", "r²SCAN single point, 74 runs (spin-polarised): from 16 s (66 atoms, 4 k-points) to 78 s (110 atoms, 2×2×2 k-mesh) on 16 vCPUs (AMD EPYC), summing to 44 min.", "PBEsol+U single point (22 atoms, 20 k-points, spin-polarised): 22 s on 4 vCPUs (AMD EPYC).", "PBEsol+U single point (22 atoms, 72 k-points, spin-polarised): 20 s on 16 vCPUs (AMD EPYC).", "PBEsol+U relaxation (22 atoms, 20 k-points, spin-polarised, 7 steps): 19 s on 16 vCPUs (AMD EPYC).", "PBEsol+U single point with band energies, 2 runs (22 atoms, 72 k-points, spin-polarised): 38 s (bands at 39 k-points) and 51 s (bands at 69 k-points) on 16 vCPUs (AMD EPYC).", "PBEsol+U DFPT permittivity and Born charges with their ground state (22 atoms, 36 k-points, further k-points of its own for the field's response, spin-polarised): 80 s on 16 vCPUs (AMD EPYC).", "phono3py and FourPhonon, phonon Boltzmann transport with three-phonon scattering and randomly sampled four-phonon processes, after a fit of force constants to given forces (11 atoms, 882 three-phonon q-points): 8.3 min on 16 vCPUs (AMD EPYC).", "Together these used 15 vCPU-hours."]}}